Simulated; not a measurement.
{"step": "MoO2F* → MoO2* + F*", "face": "Mo(321)", "about": "Part of a network of reactions for the thermal atomic layer deposition of Mo on itself. The slab was cut from the crystal at rev-vdW-DF2's lattice (a = 3.149 Å), and is 8.2 Å thick, with its lowest 45% of atoms held. It has narrow (110) terraces, between close-packed steps. In rev-vdW-DF2's tests of this slab with Cl, CO and an adatom, a finer k-mesh than the energies' moved an energy of adsorption by up to 0.02 eV (0.9%), a wider cell (where the site was the same) by 0.010 eV (0.5%), and more held layers by 0.007 eV (0.4%), where the percentages are of those energies' mean size.", "method": "Plane-wave PAW DFT in our DFT code. rev-vdW-DF2 made the structures and vibrations, from starts that learned potentials proposed, and r²SCAN+rVV10, optB88-vdW and RPBE are single points on those structures. optB88-vdW is close kin to rev-vdW-DF2, so their agreement shows little, and RPBE has no dispersion, so it binds large fragments too weakly. A star marks what is adsorbed. Each fragment is alone in its cell on a clean face, where a film that grows is crowded and rough. Energies are electronic, with no zero-point energy unless they say so. The slab is Mo66, with its lowest 30 atoms held, in a cell of 1.11 nm² by 22.5 Å, with a dipole correction. Its k-mesh is 2×2 shifted for structures and 3×3 for energies, which are extrapolated from a Gaussian smearing of 0.2 eV. Each energy had a search for lower electronic states. rev-vdW-DF2's also tested for a magnet, and the other methods have spin only where it found one. Wavenumbers are with the slab held still, so by the reduced mass the stretch of a bond to one of its atoms is too low, by up to about half where that atom is much the lighter. Reactants and products are each at their lowest found, and apart, from runs that aren't among those timed here. Atoms count as bonded within 1.22 times the sum of their covalent radii plus 0.1 Å, and hollows of different stacking aren't told apart.", "search": "The learned potential PET-MAD began 18 scans and 40 guesses with the bonds half made, and refined the lowest, which it also tried at 24 other places. Another learned potential climbed from 32 copies of the lowest tops. DFT tried 3 of the lowest paths, and a lower one may exist. Moves between sites and conformers are taken to be faster than the step. One calculator jumped between all these structures, which is the likely cause of any warning on its trajectory's energy.", "known_errors": ["Against 15 barriers of small molecules on Ru, Rh, Ir and NiAl, derived from measurements (three are those of functionals that match molecular beams, one of them RPBE), the mean absolute error was 0.41 eV (46% of the mean size) in rev-vdW-DF2, 0.50 (55%) in r²SCAN+rVV10, 0.35 (39%) in optB88-vdW and 0.16 (18%) in RPBE. On average rev-vdW-DF2 put the 7 from the gas 0.56 eV (77%) too low, the 5 splittings on the surface 0.29 eV (31%) too low and the 3 recombinations 0.28 eV (22%) too high. In rev-vdW-DF2, 29 differences between them of over 0.2 eV (0.87 on average) were 58% off, and 86% had the right sign. So rev-vdW-DF2 missed our pass mark (0.2 eV and 25%, with differences under 50% off and 85% right in sign). RPBE met it. Trends between faces are barely tested. No measured case had a halogen, a precursor or a large ligand, or was on Mo or a silicide.", "In all 26 whole reactions that were checked against tabulated enthalpies (of metal halides, carbonyls and RuO₄), all four methods put the way from the gaseous precursor to the film too far uphill, by a mean 1.6 to 1.9 eV a molecule (47% to 57% of the mean size). Their spread doesn't show this error, and how it's shared among the steps is unknown.", "A random 162 steps were searched again on PET-MAD alone, about three times as hard and from another seed. In rev-vdW-DF2 its top was over 0.1 eV lower (about 14% of a typical barrier) in 24, and that much higher in 11. Only 10 of the lower ones were converged saddles that lead to the products, and those were at most 0.5 eV lower.", "As a test of the program alone, VASP made r²SCAN+rVV10 single points on the same structures for 1099 steps of smaller fragments without spin. Its barriers differed from our DFT code's by a mean 0.004 eV (0.6% of their mean size), and by at most 0.03."], "outcome": "The top is a saddle that was converged on DFT's forces, with a negative curvature along its mode. DFT relaxations from its two sides gave the structures before and after it. Those could stop at 0.05 eV/Å, so either may be a shelf and no true minimum.", "top_above_the_reactants_eV": {"rev-vdW-DF2": 0.22, "r²SCAN+rVV10": 0.2, "optB88-vdW": 0.2, "RPBE": 0.33, "range": "0.13 eV, 55% of their mean size (0.02 eV without RPBE)"}, "reaction_energy_eV": {"rev-vdW-DF2": -0.98, "r²SCAN+rVV10": -1.1, "optB88-vdW": -0.98, "RPBE": -0.96, "range": "0.14 eV, 14% of their mean size (0.12 eV without RPBE)", "signs": "agree"}, "rates": {"about": "By transition-state theory, at kT/h over the highest in free energy of the top and the two sides, with no tunnelling, diffusion or count of equivalent paths. Where two fragments meet, a constant is per site, and is to be multiplied by both coverages. The adsorbate's atoms vibrate harmonically on a rigid slab, with imaginary modes and those under 50 cm⁻¹ raised to that, which understates the entropy of what is loosely bound.", "°C": [200, 300, 400], "forward": {"rev-vdW-DF2_zero_point_change_to_the_top_eV": -0.02, "rev-vdW-DF2_prefactor_over_the_top_at_300_°C_per_s": "2.1e+12", "log10_rate_constant_per_s": {"rev-vdW-DF2": [10.2, 10.6, 10.9], "r²SCAN+rVV10": [10.4, 10.8, 11.0], "optB88-vdW": [10.4, 10.8, 11.0], "RPBE": [9.0, 9.6, 10.0], "range": [1.4, 1.2, 1.0], "range_without_RPBE": [0.2, 0.2, 0.1]}}, "backward": {"rev-vdW-DF2_zero_point_change_to_the_top_eV": -0.01, "rev-vdW-DF2_prefactor_over_the_top_at_300_°C_per_s": "4.1e+12", "log10_rate_constant_per_s": {"rev-vdW-DF2": [-0.1, 2.1, 3.7], "r²SCAN+rVV10": [-1.1, 1.3, 3.0], "optB88-vdW": [0.1, 2.3, 3.9], "RPBE": [-1.0, 1.4, 3.0], "range": [1.2, 1.0, 0.9], "range_without_RPBE": [1.2, 1.0, 0.9]}}}, "in_rev-vdW-DF2": {"apart": {"MoO2F*": "Mo to 6 Mo; O to 3 Mo; O to 2 Mo", "MoO2*": "Mo to 6 Mo; O to 3 Mo; O to 2 Mo", "F*": "F to 2 Mo"}, "along_the_path": {"before": {"eV_against_the_top_on_the_structures_mesh": -0.12, "parting_Mo1–F2_Å": 2.12, "bonded": "Mo to 6 Mo; F to 1 Mo; O to 3 Mo; O to 2 Mo"}, "top": {"eV_against_the_top_on_the_structures_mesh": 0.0, "parting_Mo1–F2_Å": 2.58, "bonded": "Mo to 6 Mo; F to 1 Mo; O to 3 Mo; O to 2 Mo"}, "after": {"eV_against_the_top_on_the_structures_mesh": -0.41, "parting_Mo1–F2_Å": 3.52, "bonded": "Mo to 6 Mo; F to 2 Mo; O to 3 Mo; O to 2 Mo"}}, "at_the_top": {"bonds_to_the_slab_Å": {"Mo1–Mo(s)": [2.42, 2.69, 2.79, 2.85, 3.03, 3.13], "F2–Mo(s)": [2.08], "O3–Mo(s)": [2.05, 2.16, 2.29], "O4–Mo(s)": [2.03, 2.07]}, "own_bonds_Å": {"Mo1–O3": 2.06, "Mo1–O4": 2.01}, "bader_charge_e": -2.13, "bader_charges_e": {"Mo1": 0.79, "F2": -0.71, "O3": -1.11, "O4": -1.1}, "work_function_eV": {"clean": 4.45, "with_it": 4.64}, "d_band_centre_of_the_bonded_atoms_when_clean_eV": -0.19, "largest_move_of_a_slab_atom_Å": 0.21, "wavenumbers_cm-1": "152i 119 137 155 213 325 341 383 409 416 496 526", "structure_Å": "Mo1 0.00 0.00 0.77; F2 -1.00 2.33 1.23; O3 1.40 1.51 0.83; O4 -1.40 -1.26 1.46; Mo(s) -0.83 0.02 -1.51; Mo(s) 1.20 -1.90 -1.41; Mo(s) 2.19 0.44 -0.72; Mo(s) 0.04 2.45 -0.56; Mo(s) -2.85 -0.78 0.11; Mo(s) -0.76 -2.66 0.08; Mo(s) 3.03 2.88 0.01"}}, "run_times": ["a search for a fragment's poses with the learned potential PET-MAD (70 atoms): 398 s on 16 vCPUs (Intel Xeon).", "a search for a step's saddles with the learned potential PET-MAD (70 atoms): 566 s on 16 vCPUs (AMD EPYC).", "rev-vdW-DF2 search for a saddle and its ends in our DFT code, with the learned potential PET-MAD choosing the steps (70 atoms): 547 s on 16 vCPUs (AMD EPYC).", "rev-vdW-DF2 relaxation of a slab in our DFT code (66 atoms): 29 s on 16 vCPUs (AMD EPYC).", "rev-vdW-DF2 single point on a slab in our DFT code, with a search for lower electronic states, 3 runs (66 to 70 atoms): 15 to 413 s each on 16 vCPUs (AMD EPYC, Intel Xeon).", "r²SCAN+rVV10 single point on a slab in our DFT code, with a search for lower electronic states, 2 runs (66 to 70 atoms): 109 to 381 s each on 16 vCPUs (AMD EPYC, Intel Xeon).", "optB88-vdW single point on a slab in our DFT code, with a search for lower electronic states, 2 runs (66 to 70 atoms): 31 to 43 s each on 16 vCPUs (AMD EPYC).", "RPBE single point on a slab in our DFT code, with a search for lower electronic states, 2 runs (66 to 70 atoms): 29 to 38 s each on 16 vCPUs (AMD EPYC).", "searches for saddles and their ends with a learned potential, and not DFT (70 atoms): 19 s on one shared H100.", "rev-vdW-DF2 force constants of an adsorbate by finite differences in our DFT code (70 atoms): 354 s on 16 vCPUs (AMD EPYC)."]}